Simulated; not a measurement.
{"formula": "Na4LiCl5", "space_group": "C2/m", "property": "electric field gradients and quadrupole couplings", "method": {"name": "r²SCAN", "program": "dft", "known_error": "In our tests on 74 crystals, 83 quadrupole couplings of various elements lay typically 10% from the measured ones, and within 25% four times in five, though small ones can be far off."}, "notes": ["The gradients are for atoms at rest. Vzz is the tensor's principal value of largest size. A coupling is the size of eQVzz/h, for the isotope's tabulated quadrupole moment Q (Stone, IAEA, INDC(NDS)-0833, 2021). A site's number counts its element's sites in the structure's order.", "The remaining notes are on the crystal's structure and ground state.", "The gap of a halide in r²SCAN is typically 25 to 35% too narrow, by our tests."], "caution": "Some of these results are doubtful; see the notes after them.", "structure": {"cell": {"a": 12.95, "b": 3.893, "c": 9.571, "beta": 119.52}, "sites": [["Na", "4i", 0.1981, 0, 0.8042], ["Na", "4i", 0.3978, 0, 0.6003], ["Li", "2a", 0, 0, 0], ["Cl", "2c", 0, 0, 0.5], ["Cl", "4i", 0.1961, 0, 0.2902], ["Cl", "4i", 0.4069, 0, 0.0935]], "relaxed_in": "r²SCAN", "starting_structure": "a calculated one from the Alexandria database"}, "values": {"sites": {"Na1": {"Vzz_1e21_V_per_m2": -0.151, "asymmetry": 0.39, "isotope": "23Na", "quadrupole_coupling_size_MHz": 0.379, "highest_NQR_line_MHz": 0.194}, "Na2": {"Vzz_1e21_V_per_m2": 0.147, "asymmetry": 0.71, "isotope": "23Na", "quadrupole_coupling_size_MHz": 0.371, "highest_NQR_line_MHz": 0.2}, "Li": {"Vzz_1e21_V_per_m2": -0.018, "asymmetry": 0.53, "isotope": "7Li", "quadrupole_coupling_size_MHz": 0.018, "highest_NQR_line_MHz": 0.009}, "Cl1": {"Vzz_1e21_V_per_m2": -0.192, "asymmetry": 0.71, "Vzz_axis": "along b", "isotope": "35Cl", "quadrupole_coupling_size_MHz": 0.379, "highest_NQR_line_MHz": 0.204}, "Cl2": {"Vzz_1e21_V_per_m2": 0.89, "asymmetry": 0.8, "Vzz_axis": "along its bonds to Li and Na", "isotope": "35Cl", "quadrupole_coupling_size_MHz": 1.76, "highest_NQR_line_MHz": 0.971}, "Cl3": {"Vzz_1e21_V_per_m2": -1.01, "asymmetry": 0.83, "Vzz_axis": "towards a neighbouring Na", "isotope": "35Cl", "quadrupole_coupling_size_MHz": 1.99, "highest_NQR_line_MHz": 1.11}}}, "ground_state": {"method": "r²SCAN", "program": "dft", "energy_above_hull_meV_per_atom": 11, "magnetic_order": "none"}, "notes_on_the_results": {"notes": ["By Löwdin's projections, Cl1's p orbital along the axis of Vzz holds 1.93 electrons, and the two across it 1.93 each on average; Cl2's p orbital along the axis of Vzz holds 1.92 electrons, and the two across it 1.93 each on average; Cl3's p orbital along the axis of Vzz holds 1.93 electrons, and the two across it 1.92 each on average. These counts move charge from anions to cations, so they compare only between sites with like neighbours, and to about 0.03 electron. In our tests an imbalance of under 0.2 electron followed the gradient poorly.", "Where the asymmetry is near 1, Vzz's sign and axis say little."]}, "run_times": {"this_property": ["r²SCAN single point with electric field gradients (10 atoms, 200 k-points): 8 s on 4 vCPUs (Intel Xeon).", "r²SCAN single point (10 atoms, 200 k-points): 13 s on 4 vCPUs (Intel Xeon).", "Together these used 84 vCPU-seconds."]}}